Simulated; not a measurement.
{"formula": "Co2Ni4Zn", "space_group": "C2/m", "property": "Bader charges", "method": {"name": "r²SCAN, with Bader's analysis of the density", "program": "our DFT code", "known_error": "In our tests on over 100 crystals, our DFT code's and VASP's mean charges of an element differed by 0.01 e in the median, and by about 0.3 e at most, in perchlorates, where our DFT code's match a calculation with all the electrons."}, "notes": ["A Bader charge is not an oxidation state: in a salt it's usually smaller, and in an alloy it also counts how the atoms share the space.", "Our own script averages the atoms' charges, and gives any maximum of the density on a bond between two like atoms of a non-metal or metalloid to those atoms.", "Electrons between the atoms, as in an electride, count as an atom's unless the density has a maximum there.", "The remaining notes are on the crystal's structure and ground state.", "r²SCAN puts the magnetic metals Cr, Fe and Co too low in energy beside many of their compounds, so one that has been made can seem unstable, most of all where that element is among its competing phases.", "r²SCAN can give a metal moments that are too large, or that the real one lacks, and can choose the wrong order."], "values": {"mean_charges_e": {"Co": 0.13, "Ni": -0.13, "Zn": 0.25}, "mean_basin_volumes_Å3": {"Co": 10.6, "Ni": 11.1, "Zn": 10.7}}, "structure": {"cell": {"a": 7.769, "b": 3.526, "c": 5.633, "beta": 99.34}, "sites": [["Co", "4i", 0.1478, 0, 0.4379], ["Ni", "4i", 0.2864, 0, 0.8532], ["Ni", "4i", 0.427, 0, 0.2905], ["Zn", "2a", 0, 0, 0]], "relaxed_in": "r²SCAN", "starting_structure": "a calculated one from the Alexandria database"}, "ground_state": {"method": "r²SCAN", "program": "our DFT code", "energy_above_hull_meV_per_atom": 55, "magnetic_order": "ferromagnetic"}, "run_times": {"this_property": ["Our DFT code, r²SCAN single point with Bader charges (7 atoms, 1,280 k-points, spin-polarised): 52 s on 16 vCPUs (AMD EPYC)."]}}